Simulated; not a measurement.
{"formula": "Ti3PtC", "space_group": "Cmcm", "property": "orbital make-up of the electronic states", "method": {"name": "r²SCAN, with Löwdin's projections of the states", "program": "our DFT code", "known_error": "In our tests on 61 crystals, our DFT code and VASP agreed within 0.05 eV on a centre and 1 point on a share nine times in ten, but another choice of orbitals often changes a share by 10 to 60% of itself, and typically moves a centre by 0.1 eV, or by 0.3 for an early metal's d and 0.7 for a metal's p."}, "notes": ["Our DFT code projects the states on free atoms' orbitals, made orthogonal by Löwdin's method, and our own script averages over energy, so counts and shares are approximate.", "A shell's centre is the mean energy of the middle 80% of its filled states, over all its element's atoms, and its marks are the means around their 10% and 90% points. Its count includes its share of the bonds, so a formally empty shell has one too.", "Energies are from the Fermi level, and states are counted down to −12 eV, or −17 for Ti 3d and C 2p. A shell may have gaps between its marks, so its centre is a mean and needn't be a level. Weight in a distant band can pull a mark far out, and the centre too.", "Densities of states are of both spins, and are converged to about 5%, except beside narrow peaks and in dips. Those at the Fermi level are averaged over about 0.1 eV, so beside a steep edge they take in its tail.", "The rest of the states lies in shells that aren't named, such as most elements' outer s, or in no orbital, as between the atoms. Most metals' empty p shells aren't projected on, so their neighbours' counts and shares take in part of that weight.", "These states are calculated without spin–orbit coupling, which would split Pt 5d."], "structure": {"cell": {"a": 3.063, "b": 11.066, "c": 8.33}, "sites": [["Ti", "4c", 0, 0.0498, 0.25], ["Ti", "8f", 0, 0.3754, 0.0544], ["Pt", "4c", 0, 0.7457, 0.25], ["C", "4a", 0, 0, 0]], "relaxed_in": "r²SCAN", "starting_structure": "a calculated one from the Alexandria database"}, "values": {"filled_shells": {"Ti 3d": {"electrons_per_atom": 2.8, "centre_eV": -2.12, "lower_mark_eV": -5.4, "upper_mark_eV": -0.3}, "Pt 5d": {"electrons_per_atom": 8.9, "centre_eV": -4.1, "lower_mark_eV": -5.0, "upper_mark_eV": -2.7}, "C 2p": {"electrons_per_atom": 3.4, "centre_eV": -3.41, "lower_mark_eV": -5.1, "upper_mark_eV": -2.1}}, "states_at_the_fermi_level_per_eV_per_atom": 0.49, "mean_states_per_eV_per_atom_in_ranges_from_the_fermi_level": {"−1.5 to 0 eV": 0.77, "−0.3 to 0 eV": 0.83, "0 to 0.3 eV": 0.44, "0 to 1.5 eV": 0.79}, "shares_at_the_fermi_level_percent": {"Ti 3d": 73, "Pt 5d": 10, "C 2p": 2, "the rest": 15}, "states_at_the_fermi_level_per_eV_per_atom_of_its_element": {"Ti 3d": 0.59, "Pt 5d": 0.25, "C 2p": 0.048}}, "ground_state": {"method": "r²SCAN", "program": "our DFT code", "energy_above_hull_meV_per_atom": 34, "magnetic_order": "none"}, "notes_on_the_results": {"notes": ["Within 1.5 eV of the Fermi level the density of states, per eV and atom and averaged over about 0.1 eV, is highest (1.13) at +1.35 eV. Within 1.5 eV of the Fermi level it is lowest (0.36) at the lower end of that range.", "The remaining notes are on the crystal's structure and ground state.", "The crystal lies 34 meV per atom above another structure of this formula, one from Alexandria in space group R-3c."]}, "run_times": {"this_property": ["Our DFT code, r²SCAN single point with density of states (10 atoms, 720 k-points, 3,872-point k-mesh for the density of states): 70 s on 16 vCPUs (Intel Xeon)."]}}